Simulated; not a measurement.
{"formula": "In2SbAs", "space_group": "R3m", "property": "Bader charges", "method": {"name": "r²SCAN+rVV10, with Bader's analysis of the density", "program": "our DFT code", "known_error": "In our tests on over 100 crystals, our DFT code's and VASP's mean charges of an element differed by 0.01 e in the median, and by about 0.3 e at most, in perchlorates, where our DFT code's match a calculation with all the electrons."}, "notes": ["Sites are numbered by element in the order of the structure's list, and are given only where an element's atoms differ by 0.05 e or more.", "A Bader charge is not an oxidation state: in a salt it's usually smaller, and in an alloy it also counts how the atoms share the space.", "Our own script averages the atoms' charges, and gives any maximum of the density on a bond between two like atoms of a non-metal or metalloid to those atoms.", "Electrons between the atoms, as in an electride, count as an atom's unless the density has a maximum there.", "The values leave out spin–orbit coupling."], "caution": "The crystal's structure or ground state is in some doubt; see the notes after the results.", "structure": {"cell": {"a": 4.457, "c": 21.871}, "sites": [["In", "3a", 0, 0, 0], ["In", "3a", 0, 0, 0.4904], ["Sb", "3a", 0, 0, 0.6194], ["As", "3a", 0, 0, 0.1205]], "relaxed_in": "r²SCAN+rVV10", "starting_structure": "a calculated one from the Materials Project"}, "values": {"mean_charges_e": {"In": 0.68, "Sb": -0.55, "As": -0.81}, "charges_of_unlike_sites_e": {"In1": 0.59, "In2": 0.77}, "mean_basin_volumes_Å3": {"In": 25.6, "Sb": 39.8, "As": 34.5}}, "ground_state": {"method": "r²SCAN+rVV10", "program": "our DFT code", "energy_above_hull_meV_per_atom": 27, "magnetic_order": "none"}, "notes_on_the_results": {"notes": ["The remaining notes are on the crystal's structure and ground state.", "Another structure of this formula, one from Alexandria in space group I-42d, lies 18 meV per atom below the crystal.", "The ground state's bands, in r²SCAN+rVV10, touch or overlap only slightly, and that functional can close a real gap."]}, "run_times": {"this_property": ["Our DFT code, r²SCAN+rVV10 single point with Bader charges (4 atoms, 1,728 k-points): 18 s on 4 vCPUs (AMD EPYC)."]}}